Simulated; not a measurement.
{"formula": "Sc6ZnP2Se3", "space_group": "C2/m", "property": "relaxed structure and formation energy", "method": {"name": "r²SCAN", "program": "dft", "known_error": "On compounds other than oxides and halides in our tests, it missed measured formation enthalpies by 0.06 eV per atom and volumes by 1.6% on average. Its competing phases and elements may have used any of our builds. Put on one zero, their energies agreed within 0.13 meV per atom in nine of ten, but about one magnetic run in fifty ended in another state."}, "notes": ["A learned potential took the relaxation's first steps, and DFT finished it. No distortion of lower symmetry was looked for, except any that an order of spins or orbitals brings, so the crystal may be unstable against one.", "The hull is built from a list of measured and predicted phases of these elements, in the same method. Most of those were relaxed by a learned potential and then loosely by DFT, which in a few left the potential's cell as it was.", "In our tests the cohesive energies of 22 transition metals missed by 0.4 eV per atom on average, and a compound carries its elements' errors in proportion.", "The states at the Fermi level are averaged over about 0.1 eV.", "A label such as Sc1 counts that element's sites, in the structure's order.", "Our list of phases has no other structure of this formula, so none was compared."], "structure": {"cell": {"a": 16.785, "b": 3.775, "c": 7.763, "beta": 104.34}, "sites": [["Sc", "4i", 0.1648, 0, 0.0948], ["Sc", "4i", 0.1731, 0, 0.5702], ["Sc", "4i", 0.4967, 0, 0.7487], ["Zn", "2a", 0, 0, 0], ["P", "4i", 0.3337, 0, 0.6665], ["Se", "2c", 0, 0, 0.5], ["Se", "4i", 0.3321, 0, 0.1693]], "relaxed_in": "r²SCAN", "before_relaxation": {"source": "a calculated one from the Alexandria database", "space_group": "C2/m", "cell": {"a": 16.791, "b": 3.785, "c": 7.775, "beta": 104.15}, "sites": [["Sc", "4i", 0.167, 0, 0.098], ["Sc", "4i", 0.1732, 0, 0.5698], ["Sc", "4i", 0.4957, 0, 0.7449], ["Zn", "2a", 0, 0, 0], ["P", "4i", 0.3336, 0, 0.6666], ["Se", "2c", 0, 0, 0.5], ["Se", "4i", 0.3332, 0, 0.1686]]}}, "values": {"formation_energy_eV_per_atom": -1.549, "energy_above_hull_meV_per_atom": 68, "cohesive_energy_eV_per_atom": 4.88, "band_gap_eV": 0.0, "states_at_fermi_level_per_eV_per_atom": 0.35, "unenhanced_sommerfeld_coefficient_mJ_per_K2_per_mol_of_atoms": 0.83, "density_g_per_cm3": 4.42, "volume_Å3_per_atom": 19.86, "magnetic_order": "none", "dimensions_of_bonding": 3, "is_polar": false, "nearest_neighbours_Å": {"Sc–P": 2.61, "Sc–Zn": 2.68, "Sc–Se": 2.71}, "neighbours": {"Sc1": "2 P at 2.64 Å, 1 Zn at 2.68 Å, 3 Se (1 at 2.72 and 2 at 2.80 Å) and 9 Sc at 3.66 to 3.87 Å", "Sc2": "3 P (1 at 2.61 and 2 at 2.62 Å), 3 Se (2 at 2.78 and 1 at 2.82 Å) and 3 Sc (2 at 3.58 and 1 at 3.66 Å) [ScP₃Se₃ octahedron, angles 85 to 94°]", "Sc3": "1 P at 2.65 Å, 2 Zn at 2.71 Å and 3 Se (2 at 2.71 and 1 at 2.78 Å) [ScPSe₃, with angles of 88, 92 and 179°]", "Zn": "6 Sc (2 at 2.68 and 4 at 2.71 Å) [octahedron]", "P": "6 Sc at 2.61 to 2.65 Å", "Se1": "6 Sc (4 at 2.71 and 2 at 2.82 Å)", "Se2": "6 Sc (1 at 2.72, 3 at 2.78 and 2 at 2.80 Å)"}, "shortest_distances_of_other_pairs_Å": {"Zn–Zn": 3.78}, "lowest_mixture_of_other_formulas": [{"formula": "Sc2PSe", "space_group": "P6_3/mmc", "share_of_atoms": 0.583, "formation_energy_eV_per_atom": -1.861, "structure_is_by_analogy": true}, {"formula": "Sc6PSe5", "space_group": "C2/m", "share_of_atoms": 0.25, "formation_energy_eV_per_atom": -1.851, "structure_is_from": "Alexandria"}, {"formula": "ScZn", "space_group": "Pm-3m", "share_of_atoms": 0.167, "formation_energy_eV_per_atom": -0.407, "structure_is_from": "the Materials Project"}], "energy_above_that_mixture_meV_per_atom": 68}, "notes_on_the_results": {"notes": ["Through its 2 P and 3 Se, Sc1 shares edges with 8 Sc, and corners with 9 Sc (Sc–P/Se–Sc 88 to 179°). Through its 3 P and 3 Se, Sc2 shares edges with 12 Sc, and corners with 6 Sc (Sc–P/Se–Sc 177 to 180°). Through its 1 P and 3 Se, Sc3 shares edges with 5 Sc, and corners with 10 Sc (Sc–P/Se–Sc 88 to 180°). That count leaves out Zn.", "The formation energy is relative to hcp Sc (ferromagnetic in r²SCAN, unlike the real metal; the moments lower that metal by about 40 meV per Sc atom), hcp Zn, black P (measured enthalpies usually start from red P or else from white P, which lies higher) and trigonal Se.", "No lower state came from starting with parallel or opposed spins."]}, "run_times": {"relaxation_and_ground_state": ["The learned potential PET-MAD, first guess at the structure, which DFT may not use (12 atoms): 14 s on 4 vCPUs (AMD EPYC).", "r²SCAN single point, 3 runs (12 atoms): from 16 s (160 k-points, light settings) to 29 s (36 k-points, spin-polarised) on 4 vCPUs (AMD EPYC), summing to 62 s.", "r²SCAN single point, 9 runs: from 10 s (12 atoms, 160 k-points, spin-polarised, light settings) to 41 s (24 atoms, 96 k-points, spin-polarised, light settings) on 16 vCPUs (AMD EPYC), summing to 2.5 min.", "r²SCAN relaxation (12 atoms, 160 k-points, 5 steps): 13 s on 16 vCPUs (AMD EPYC).", "r²SCAN single point with band energies (12 atoms, 192 k-points, bands at 282 k-points): 17 s on 16 vCPUs (AMD EPYC).", "Together these used 53 vCPU-minutes."]}}